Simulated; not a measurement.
{"formula": "Y2Pt3In5", "space_group": "Cmc2_1", "property": "relaxed structure and formation energy", "method": {"name": "r²SCAN", "program": "our DFT code", "known_error": "On alloys and other crystals with few anions or none in our tests, it missed measured formation enthalpies by 0.05 eV per atom and volumes by 1.5% on average. Its competing phases and elements may have used any of our builds. Put on one zero, their energies agreed within 0.13 meV per atom in nine of ten, but about one magnetic run in fifty ended in another state."}, "notes": ["A learned potential took the relaxation's first steps, and DFT finished it. No distortion of lower symmetry was looked for, except any that an order of spins or orbitals brings, so the crystal may be unstable against one.", "The values with spin–orbit coupling rest on a further run, with no atom moved. All the others leave it out. In our tests on six compounds, our DFT code and VASP differed by 0.01 eV per atom on average in the coupling's effect on the formation energy.", "The hull is built from a list of measured and predicted phases of these elements, in the same method. Most of those were relaxed by a learned potential and then loosely by DFT, which in a few left the potential's cell as it was.", "In our tests the cohesive energies of 22 transition metals missed by 0.4 eV per atom on average, and a compound carries its elements' errors in proportion.", "The states at the Fermi level are averaged over about 0.1 eV.", "A label such as Y1 counts that element's sites, in the structure's order.", "The formation energy is relative to hcp Y (ferromagnetic in r²SCAN, unlike the real metal; the moments lower that metal by about 40 meV per Y atom), fcc Pt and tetragonal In.", "Our list of phases has no other structure of this formula, so none was compared."], "values": {"formation_energy_eV_per_atom": -0.859, "energy_above_hull_meV_per_atom": 17, "cohesive_energy_eV_per_atom": 4.59, "band_gap_eV": 0.0, "states_at_fermi_level_per_eV_per_atom": 0.49, "unenhanced_sommerfeld_coefficient_mJ_per_K2_per_mol_of_atoms": 1.16, "density_g_per_cm3": 10.32, "volume_Å3_per_atom": 21.51, "magnetic_order": "none", "formation_energy_with_spin_orbit_eV_per_atom": -0.846, "band_gap_with_spin_orbit_eV": 0.0, "states_at_fermi_level_with_spin_orbit_per_eV_per_atom": 0.48, "dimensions_of_bonding": 3, "is_polar": true, "nearest_neighbours_Å": {"Pt–In": 2.72, "Y–Pt": 2.9}, "neighbours": {"Y1": "5 Pt (1 at 2.90, 2 at 3.08 and 2 at 3.27 Å) and 8 In at 3.23 to 3.50 Å", "Y2": "4 Pt (2 at 3.11 and 2 at 3.41 Å) and 10 In at 3.19 to 3.49 Å", "Pt1": "6 In at 2.73 to 2.97 Å and 3 Y (1 at 2.90 and 2 at 3.11 Å)", "Pt2": "7 In (2 at 2.73, 4 at 2.75 and 1 at 2.81 Å) and 2 Y at 3.41 Å", "Pt3": "5 In at 2.72 to 2.82 Å and 4 Y (2 at 3.08 and 2 at 3.27 Å)", "In1": "3 Pt (2 at 2.73 and 1 at 2.82 Å), 5 In (1 at 2.97, 2 at 3.31 and 2 at 3.45 Å) and 4 Y (1 at 3.34, 2 at 3.37 and 1 at 3.39 Å)", "In2": "3 Pt (2 at 2.73 and 1 at 2.75 Å), 4 In (1 at 2.97, 1 at 3.00 and 2 at 3.24 Å) and 3 Y (2 at 3.19 and 1 at 3.47 Å)", "In3": "4 Pt (1 at 2.73 and 3 at 2.75 Å), 5 In (1 at 3.00, 2 at 3.24 and 2 at 3.31 Å) and 3 Y (2 at 3.22 and 1 at 3.47 Å)", "In4": "4 Pt (1 at 2.80, 1 at 2.81 and 2 at 2.97 Å), 5 In (1 at 3.20, 2 at 3.31 and 2 at 3.45 Å) and 3 Y (1 at 3.49 and 2 at 3.50 Å)", "In5": "4 Pt (1 at 2.72, 2 at 2.77 and 1 at 2.82 Å), 3 In (1 at 3.20 and 2 at 3.31 Å) and 5 Y (2 at 3.23, 1 at 3.31 and 2 at 3.38 Å)"}, "shortest_distances_of_other_pairs_Å": {"Y–Y": 3.83}, "lowest_mixture_of_other_formulas": [{"formula": "YPtIn2", "space_group": "Cmcm", "share_of_atoms": 0.4, "formation_energy_eV_per_atom": -0.888, "structure_is_by_analogy": true}, {"formula": "PtIn2", "space_group": "Fm-3m", "share_of_atoms": 0.3, "formation_energy_eV_per_atom": -0.608, "structure_is_from": "the Materials Project"}, {"formula": "YPtIn", "space_group": "P-62m", "share_of_atoms": 0.3, "formation_energy_eV_per_atom": -1.126, "structure_is_from": "the Materials Project"}], "energy_above_that_mixture_meV_per_atom": 17}, "structure": {"cell": {"a": 4.454, "b": 26.557, "c": 7.274}, "sites": [["Y", "4a", 0, 0.0223, 0], ["Y", "4a", 0, 0.325, 0.0817], ["Pt", "4a", 0, 0.1093, 0.7595], ["Pt", "4a", 0, 0.2722, 0.5868], ["Pt", "4a", 0, 0.455, 0.7814], ["In", "4a", 0, 0.0985, 0.3746], ["In", "4a", 0, 0.2078, 0.291], ["In", "4a", 0, 0.2067, 0.8791], ["In", "4a", 0, 0.3765, 0.5237], ["In", "4a", 0, 0.4474, 0.1676]], "relaxed_in": "r²SCAN", "before_relaxation": {"source": "a calculated one from the Alexandria database", "space_group": "Cmc2_1", "cell": {"a": 4.456, "b": 26.82, "c": 7.355}, "sites": [["Y", "4a", 0, 0.0222, 0], ["Y", "4a", 0, 0.3241, 0.0845], ["Pt", "4a", 0, 0.11, 0.7618], ["Pt", "4a", 0, 0.2716, 0.5859], ["Pt", "4a", 0, 0.4563, 0.7806], ["In", "4a", 0, 0.0984, 0.3761], ["In", "4a", 0, 0.2069, 0.2916], ["In", "4a", 0, 0.207, 0.8787], ["In", "4a", 0, 0.3763, 0.5274], ["In", "4a", 0, 0.4467, 0.1666]]}}, "notes_on_the_results": {"notes": ["The relaxed crystal is itself among the listed phases, one from Alexandria.", "No lower state came from starting with parallel or opposed spins."]}, "run_times": {"relaxation_and_ground_state": ["The learned potential PET-MAD, first guess at the structure, which DFT may not use (20 atoms): 14 s on 4 vCPUs (AMD EPYC).", "Our DFT code, r²SCAN single point, 8 runs (20 atoms): from 25 s (80 k-points, light settings) to 2.9 min (80 k-points, spin-polarised, light settings) on 4 vCPUs (Intel Xeon), summing to 9.7 min.", "Our DFT code, r²SCAN single point, 5 runs: from 19 s (20 atoms, 80 k-points, spin-polarised, light settings) to 78 s (40 atoms, 50 k-points, spin-polarised, light settings) on 16 vCPUs, summing to 4.1 min.", "Our DFT code, r²SCAN relaxation (20 atoms, 135 k-points, 6 steps): 38 s on 16 vCPUs (AMD EPYC).", "Our DFT code, r²SCAN relaxation (20 atoms, 288 k-points, 4 steps): 2.9 min on 4 vCPUs (AMD EPYC 9R45).", "Our DFT code, r²SCAN single point with band energies (20 atoms, 120 k-points, bands at 123 k-points): 74 s on 16 vCPUs (AMD EPYC).", "Our DFT code, r²SCAN single point with density of states (20 atoms, 80 k-points, 640-point k-mesh for the density of states): 29 s on 16 vCPUs (AMD EPYC).", "Our DFT code, r²SCAN+SOC single point with density of states (20 atoms, 80 k-points, 640-point k-mesh for the density of states): 3.1 min on 16 vCPUs (AMD EPYC).", "Together these used 3.4 vCPU-hours."]}}